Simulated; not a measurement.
{"formula": "MnC3H2O2N4·2H2O", "space_group": "Pca2_1", "property": "a calculation that gave no result", "of": {"calculation": "magnetocrystalline anisotropy", "settings": {"functional": "r2SCAN", "self-consistent": false}}, "method": {"name": "magnetocrystalline anisotropy, for the crystal as relaxed in r²SCAN+rVV10", "program": "dft"}, "notes": ["The remaining notes are on the crystal's structure and ground state.", "Without a U, the gap in r²SCAN+rVV10 of a compound with moments on an open d shell can be several times too narrow.", "r²SCAN+rVV10 can choose the wrong magnetic order, or give one to a crystal that really has none."], "caution": "The crystal's structure or ground state is in some doubt; see the notes after the results.", "structure": {"cell": {"a": 9.741, "b": 8.371, "c": 8.108}, "sites": [["Mn", "4a", 0.0617, 0.2474, 0], ["C", "4a", 0.1849, 0.9913, 0.4661], ["C", "4a", 0.2477, 0.7021, 0.423], ["C", "4a", 0.2496, 0.8667, 0.855], ["O", "4a", 0.0442, 0.2464, 0.7287], ["O", "4a", 0.0657, 0.9675, 0.5217], ["O", "4a", 0.0718, 0.2669, 0.2626], ["O", "4a", 0.2506, 0.1179, 0.4949], ["N", "4a", 0.1413, 0.632, 0.4984], ["N", "4a", 0.1465, 0.6021, 0.9146], ["N", "4a", 0.1836, 0.4852, 0.5371], ["N", "4a", 0.1899, 0.468, 0.986], ["H", "4a", 0.0018, 0.3299, 0.3241], ["H", "4a", 0.0546, 0.1497, 0.6622], ["H", "4a", 0.0903, 0.3306, 0.6645], ["H", "4a", 0.1486, 0.2498, 0.3362], ["H", "4a", 0.1442, 0.8998, 0.8265], ["H", "4a", 0.1907, 0.8682, 0.2403]], "relaxed_in": "r²SCAN+rVV10", "starting_structure": "a measured one from the Crystallography Open Database"}, "ground_state": {"method": "r²SCAN+rVV10", "program": "dft", "energy_above_hull_meV_per_atom": 175, "magnetic_order": "antiferromagnetic"}, "notes_on_the_results": {"notes": ["The anisotropy is not settled, since the spins' response to spin–orbit coupling comes out unstable. An unstable response may be the method's fault, or the calculated collinear order may be no minimum.", "The remaining notes are on the crystal's structure and ground state.", "In rougher runs, whose k-points may differ, another magnetic order lies only 2.5 meV per Mn above the one that is given, and has a gap in r²SCAN+rVV10 that is about 0.3 eV narrower."]}, "run_times": {"this_calculation": ["r²SCAN single point with force-theorem magnetic anisotropy, stopped by an error, 3 runs (72 atoms, 3×3×3 k-mesh, spin-polarised): 4.8 to 6.8 min each on 16 vCPUs (AMD EPYC), summing to 17 min."]}}